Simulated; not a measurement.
{"material": "amorphous Zr₅₆La₃₄Y₁₀ oxide", "family": "amorphous high-κ oxides", "design": {"base": "Zr", "second": "Y", "second_percent": 10, "third": "La", "third_percent": 34, "fourth": null, "fourth_percent": 0, "nitrogen": 0}, "nominal_atomic_percent": {"La": 12.23, "O": 64.03, "Y": 3.6, "Zr": 20.14}, "method": "One cell of this glass, which learned potentials quenched from the melt and DFT then relaxed. One cell's values scatter about the glass's. Springs kept the hot anions from pairing. So fast a quench leaves more disorder than a real glass has, and the composition may really crystallise or unmix. VASP then calculated the cells in r²SCAN+rVV10 at one k-point, without spin. A cell counts as relaxed if no force is over 0.15 eV/Å. A learned potential proposes how the ions follow a strain or a field, and directions in which it slides are pinned. That can leave one cell's modulus a fifth too high. The moduli are Voigt's averages, an upper bound. Neighbours are counted within 1.32 times the cation's usual distance to its three nearest anions, and their means are over the cations. The mean bond length averages each kind of bond's median. The formation energy is from the elements' crystals and molecules, whose runs had their own cutoff and k-meshes, with no correction. The electrons' responses are plain r²SCAN's. The spectrum is of independent electrons on a finer mesh, with the empty bands raised by HSE06's shift. Tauc's line is fitted where α is 30,000 to 200,000 per cm, and no gap is given where it ends well below the cells' lowest transitions. The index is at 633 nm, from ε∞ in a finite field, with that spectrum's dispersion.", "check_against_measurements": {"summary": "Against measurements on dense films and bulk glasses of oxides and oxynitrides, this method's mean error, and its root-mean-square error in a change, were: density 1% low and 5% (45 cases); Young's modulus 18% low and 21% (29 cases); index 1% high and 3% (34 cases); dielectric constant κ 3% low and 37% (76 cases); Tauc gap 13% low and 23% (31 cases, and 1 with no value). Over amorphous materials of all sorts, they were 1% high and 2% for 50 bond lengths, and 1% high and 13% for 53 coordination numbers. No formation energy or thermal conductivity was compared.", "properties": {"density": {"bar": "met", "least_change_taken_as_resolved": "12%"}, "Young's modulus": {"bar": "missed, with an error in a change of 21% (23% among films), against a bar of 11% and 64% for predicting no change", "least_change_taken_as_resolved": "26%"}, "refractive index": {"bar": "missed, with an error in a change of 4.1% among films, against a bar of 3.5% and 19% for predicting no change", "least_change_taken_as_resolved": "7%"}, "dielectric constant κ": {"bar": "missed, with an error in a change of 37% (45% among films), against a bar of 15% and 90% for predicting no change", "least_change_taken_as_resolved": "57%"}, "Tauc gap": {"bar": "missed, with an error in a change of 23%, against a bar of 9% and 39% for predicting no change", "least_change_taken_as_resolved": "26%"}, "mean bond length": {"bar": "missed, with an error in a change of 2.7% among films, against a bar of 2% and 22% for predicting no change", "least_change_taken_as_resolved": "4%"}, "mean coordination number": {"bar": "missed, with an error in a change of 13% (15% among films), against a bar of 10% and 69% for predicting no change", "least_change_taken_as_resolved": "17%"}}}, "known_limit": "In the comparison with measurements, five of nine films with much La or Zr had a calculated κ of 1.6 to 1.8 times the measured one, though two of LaLuO₃ had a third too little. So a rise in κ that comes from adding either may not be real.", "atoms_in_the_cell": {"La": 13, "O": 66, "Y": 3, "Zr": 21}, "density_g_per_cm3": 5.584, "youngs_modulus_gpa": 87.85, "mean_coordination": 6.405, "mean_bond_length_angstrom": 2.277, "formation_energy_ev_per_atom": -3.711, "static_dielectric_constant": 21.551, "refractive_index": 2.086, "tauc_gap_ev": 5.387, "bulk_modulus_gpa": 93.74, "shear_modulus_gpa": 32.687, "electronic_dielectric_constant": 4.214, "hse06_gap_between_levels_at_gamma_ev": 5.046, "failures": [], "structure_from_the_learned_potential": {"cubic_cell_side_angstrom": 11.511, "positions_angstrom": {"La": [[4.456, 1.314, 1.168], [2.344, 2.409, 9.692], [10.776, 5.371, 11.315], [3.45, 5.766, 0.536], [8.8, 8.953, 8.378], [7.324, 1.589, 2.992], [5.631, 2.061, 7.246], [7.094, 8.579, 4.726], [3.032, 5.679, 7.152], [8.601, 4.9, 4.712], [11.234, 8.928, 5.437], [1.044, 5.441, 4.096], [3.046, 10.358, 7.315]], "O": [[1.086, 7.811, 3.75], [2.846, 3.877, 4.93], [4.75, 2.358, 10.091], [4.545, 9.758, 5.528], [4.749, 2.14, 3.467], [1.645, 1.478, 3.92], [9.654, 8.759, 3.639], [5.525, 4.294, 6.082], [2.849, 3.187, 0.707], [10.196, 6.07, 3.584], [1.405, 0.832, 7.562], [0.612, 5.599, 6.49], [2.105, 0.592, 1.329], [6.874, 3.85, 8.64], [1.837, 9.951, 5.095], [0.584, 0.605, 10.586], [6.433, 0.803, 5.269], [7.737, 9.788, 6.607], [9.056, 2.297, 4.502], [6.524, 2.954, 1.125], [7.437, 7.009, 8.842], [8.744, 0.384, 1.203], [8.681, 5.493, 1.01], [3.225, 6.584, 5.033], [9.893, 7.565, 6.818], [4.739, 5.143, 2.471], [11.105, 7.131, 9.307], [8.354, 11.07, 3.843], [1.272, 5.879, 1.455], [5.123, 7.57, 0.122], [1.112, 9.956, 9.197], [2.365, 6.064, 9.817], [2.926, 3.224, 7.645], [10.705, 7.486, 0.874], [7.424, 6.64, 2.976], [3.66, 0.943, 5.88], [0.139, 2.735, 5.804], [8.002, 1.74, 7.399], [10.313, 10.59, 7.182], [5.895, 5.083, 11.276], [5.758, 11.268, 2.578], [5.192, 11.487, 8.042], [6.392, 0.345, 11.136], [4.262, 9.054, 9.206], [5.206, 8.287, 3.559], [2.089, 7.974, 7.522], [3.089, 7.906, 2.117], [8.459, 2.765, 10.484], [10.417, 1.741, 8.927], [0.061, 3.134, 0.075], [6.775, 9.435, 10.038], [8.877, 4.765, 7.1], [3.375, 10.441, 3.104], [0.355, 9.96, 1.956], [11.033, 1.115, 2.069], [10.993, 11.252, 4.311], [3.087, 0.204, 9.737], [10.433, 4.509, 9.168], [7.218, 6.55, 5.816], [5.005, 6.292, 8.304], [8.458, 9.226, 1.34], [3.986, 10.576, 0.215], [0.159, 3.537, 3.018], [1.793, 8.636, 11.348], [6.879, 3.983, 3.505], [9.447, 10.832, 10.139]], "Y": [[4.849, 9.168, 1.648], [10.143, 1.454, 11.255], [8.546, 0.192, 5.976]], "Zr": [[4.76, 4.029, 4.16], [11.397, 0.026, 8.582], [6.426, 3.274, 10.616], [1.036, 7.942, 1.685], [1.152, 2.487, 1.594], [3.271, 8.395, 4.244], [1.483, 11.101, 3.273], [10.976, 1.93, 4.12], [6.731, 5.076, 1.722], [1.959, 10.706, 11.138], [2.081, 2.255, 6.026], [5.626, 7.659, 9.74], [8.972, 3.108, 8.521], [10.611, 5.9, 7.683], [1.476, 7.841, 9.399], [5.071, 10.895, 9.879], [7.954, 10.543, 11.395], [9.779, 10.597, 2.586], [6.743, 5.612, 7.482], [4.781, 11.479, 4.461], [9.211, 7.247, 2.223]]}}, "structure_relaxed_by_dft": {"cubic_cell_side_angstrom": 11.447, "positions_angstrom": {"La": [[4.432, 1.29, 1.036], [2.264, 2.38, 9.672], [10.635, 5.356, 11.2], [3.306, 5.704, 0.487], [8.771, 8.846, 8.35], [7.237, 1.694, 2.932], [5.58, 1.946, 7.291], [7.067, 8.569, 4.741], [3.076, 5.628, 7.132], [8.533, 4.949, 4.578], [11.149, 8.87, 5.396], [1.084, 5.432, 4.063], [2.992, 10.315, 7.257]], "O": [[1.118, 7.81, 3.74], [2.803, 3.855, 4.923], [4.736, 2.41, 9.958], [4.517, 9.742, 5.499], [4.715, 2.144, 3.41], [1.62, 1.515, 3.913], [9.625, 8.785, 3.588], [5.477, 4.229, 6.062], [2.816, 3.21, 0.642], [10.168, 6.115, 3.475], [1.42, 0.81, 7.573], [0.63, 5.622, 6.408], [2.114, 0.644, 1.353], [6.87, 3.761, 8.507], [1.809, 9.944, 5.106], [0.564, 0.585, 10.57], [6.402, 0.821, 5.249], [7.697, 9.76, 6.61], [8.964, 2.415, 4.407], [6.351, 3.088, 1.05], [7.536, 6.803, 8.852], [8.66, 0.462, 1.153], [8.505, 5.611, 0.892], [3.258, 6.52, 4.988], [9.757, 7.495, 6.68], [4.557, 5.133, 2.4], [10.999, 7.162, 9.16], [8.313, 11.108, 3.788], [1.229, 5.828, 1.468], [5.641, 7.295, 0.605], [1.143, 9.891, 9.196], [2.226, 5.92, 9.721], [2.831, 3.243, 7.634], [10.659, 7.474, 0.793], [7.393, 6.727, 2.966], [3.647, 0.97, 5.885], [0.06, 2.642, 5.855], [7.962, 1.623, 7.419], [10.293, 10.477, 7.142], [5.775, 5.201, 10.912], [5.748, 11.212, 2.553], [5.086, 11.236, 8.079], [6.271, 0.216, 11.038], [4.305, 8.6, 9.555], [5.178, 8.229, 3.608], [2.164, 7.96, 7.479], [3.09, 7.869, 2.084], [8.433, 2.815, 10.408], [10.411, 1.752, 8.882], [0.079, 3.154, 0.059], [6.829, 9.188, 10.086], [8.849, 4.691, 6.965], [3.356, 10.387, 3.115], [0.437, 9.954, 1.841], [10.969, 1.123, 2.05], [10.929, 11.223, 4.279], [3.117, 0.184, 9.853], [10.393, 4.493, 9.068], [7.137, 6.537, 5.76], [5.054, 6.209, 8.303], [8.459, 9.242, 1.327], [3.913, 10.389, 0.301], [0.122, 3.546, 3.021], [1.792, 8.485, 11.279], [6.758, 4.14, 3.399], [9.422, 10.776, 10.021]], "Y": [[4.927, 9.086, 1.702], [10.081, 1.502, 11.179], [8.52, 0.184, 5.944]], "Zr": [[4.716, 4.042, 4.109], [11.317, 11.438, 8.58], [6.383, 3.333, 10.507], [1.031, 7.902, 1.678], [1.152, 2.507, 1.605], [3.253, 8.359, 4.245], [1.478, 11.073, 3.276], [10.878, 1.956, 4.114], [6.531, 5.393, 1.613], [1.901, 10.596, 11.179], [2.041, 2.249, 6.031], [5.837, 7.263, 9.951], [8.943, 3.075, 8.421], [10.534, 5.865, 7.573], [1.478, 7.772, 9.329], [4.997, 10.512, 9.889], [7.925, 10.502, 11.295], [9.721, 10.63, 2.539], [6.708, 5.514, 7.387], [4.752, 0.017, 4.415], [9.158, 7.304, 2.151]]}}, "run_times": ["melt and quench on the learned potential PET-MAD-S 1.6 (with VASP's single points, to correct its pressure), 6 runs (100 to 103 atoms): 6,894 to 12,131 s each on 4 vCPUs (AMD EPYC, Intel Xeon).", "r²SCAN+rVV10 relaxation in VASP, 6 runs (100 to 103 atoms): 515 to 2,996 s each on 16 vCPUs (AMD EPYC, Intel Xeon).", "r²SCAN response to a field in VASP, 4 runs (100 to 103 atoms): 3,515 to 6,155 s each on 16 vCPUs (AMD EPYC).", "r²SCAN+rVV10 force constants in VASP, 4 runs (100 to 103 atoms): 738 to 1,758 s each on 16 vCPUs (AMD EPYC, Intel Xeon).", "r²SCAN+rVV10 elastic constants in VASP, 6 runs (100 to 103 atoms): 1,311 to 3,487 s each on 16 vCPUs (AMD EPYC).", "HSE06 levels in VASP, 4 runs (100 to 103 atoms): 334 to 609 s each on 16 vCPUs (AMD EPYC).", "r²SCAN optical spectrum in VASP, 4 runs (100 to 103 atoms): 817 to 1,560 s each on 16 vCPUs (AMD EPYC, Intel Xeon)."]}